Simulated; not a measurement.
{"formula": "BiSn4Te3", "space_group": "I4/mmm", "property": "Mössbauer parameters", "of": {"nucleus": "119Sn"}, "method": {"name": "r²SCAN+rVV10", "program": "dft", "known_error": "In our tests its isomer shifts missed 27 measured ones by 0.12 mm/s on average, and its splittings were typically a quarter off, and too large for tin(II)."}, "notes": ["The parameters are for atoms at rest. Velocities are for the γ ray of 23.87 keV. The splitting has the sign of eQVzz, for the excited level's tabulated quadrupole moment Q of −132 mb (Stone, IAEA, INDC(NDS)-0833, 2021). A site's number counts its element's sites in the structure's order.", "The isomer shift is against CaSnO₃ or SnO₂, from the density at the nucleus by a straight line that is fitted to the measured shifts of 27 sites. How well it ranks similar crystals hasn't been tested.", "Spin–orbit coupling is left out, which can move the gradients at and beside Bi, Sn and Te. In our tests it moved some heavy elements' by next to nothing, and Bi's in Bi₂Se₃ by over half."], "structure": {"cell": {"a": 6.286, "c": 12.69}, "sites": [["Bi", "2a", 0, 0, 0], ["Sn", "4c", 0, 0.5, 0], ["Sn", "4e", 0, 0, 0.2488], ["Te", "2b", 0, 0, 0.5], ["Te", "4d", 0, 0.5, 0.25]], "relaxed_in": "r²SCAN+rVV10", "starting_structure": "a calculated one from the Alexandria database"}, "values": {"sites": {"Sn1": {"isomer_shift_mm_per_s": 3.11, "quadrupole_splitting_mm_per_s": 1.21, "Vzz_1e21_V_per_m2": -14.6, "asymmetry": 0.01, "Vzz_axis": "at right angles to c (towards a neighbouring Bi)"}, "Sn2": {"isomer_shift_mm_per_s": 3.3, "quadrupole_splitting_mm_per_s": 0.55, "Vzz_1e21_V_per_m2": -6.68, "asymmetry": 0, "Vzz_axis": "along c (along its bonds to Bi and Te)"}}, "mean_isomer_shift_mm_per_s": 3.21}, "ground_state": {"method": "r²SCAN+rVV10", "program": "dft", "energy_above_hull_meV_per_atom": 40, "magnetic_order": "none"}, "notes_on_the_results": {"notes": ["By Löwdin's projections, Sn1's valence shell holds 1.78 s and 2.11 p electrons, of which the p orbital along the axis of Vzz holds 0.80 electrons, and the two across it 0.66 each on average; Sn2's valence shell holds 1.83 s and 2.05 p electrons, of which the p orbital along the axis of Vzz holds 0.73 electrons, and the two across it 0.66 each on average. These counts move charge from anions to cations, so they compare only between sites with like neighbours, and to about 0.03 electron. In our tests an imbalance of under 0.2 electron followed the gradient poorly. In a few test crystals an s electron was worth about +3.6 mm/s of shift, and a p electron −0.4.", "The remaining notes are on the crystal's structure and ground state.", "The crystal's relaxation began in space group Pmmn with 16 atoms in the primitive cell, and ended within 0.03 Å of the higher symmetry of space group I4/mmm."]}, "run_times": {"this_property": ["r²SCAN+rVV10 single point with electric field gradients, 2 runs (8 atoms): 15 s (800 k-points) and 16 s (1,600 k-points) on 16 vCPUs.", "r²SCAN+rVV10 single point (8 atoms, 392 k-points): 44 s on 4 vCPUs (Intel Xeon).", "Together these used 11 vCPU-minutes."]}}